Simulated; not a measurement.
{"formula": "Ho2LuN3", "space_group": "P-3m1", "property": "relaxed structure and formation energy", "method": {"name": "r²SCAN", "program": "our DFT code", "known_error": "On compounds of trivalent lanthanides with 4f in the core in our tests, it missed measured volumes by 1.5% and five formation enthalpies by 0.1 eV per atom on average. Its competing phases and elements may have used any of our builds. Put on one zero, their energies agreed within 0.13 meV per atom in nine of ten, but about one magnetic run in fifty ended in another state."}, "notes": ["A learned potential took the relaxation's first steps, and DFT finished it. No distortion of lower symmetry was looked for, except any that an order of spins or orbitals brings, so the crystal may be unstable against one.", "The hull is built from a list of measured and predicted phases of these elements, in the same method. Most of those were relaxed by a learned potential and then loosely by DFT, which in a few left the potential's cell as it was.", "A label such as N1 counts that element's sites, in the structure's order.", "Our list of phases has no other structure of this formula, so none was compared.", "Ho is calculated as trivalent, with its 4f electrons held in the core, so their moment and levels are left out. Its PAW file is pslibrary's, regenerated with an added f projector that was set by agreement with VASP.", "Holding 4f in the core leaves false steps in formation energy from one lanthanide to the next. The energy above the hull mostly cancels these steps. A frozen 4f shell overstates the lanthanides' contraction. In our r²SCAN tests against measured cells, insulators' volumes were typically 2% too large with Pr or Nd and 1 to 2% too small with Dy to Tm, against 0.5% too large with Y, La or Lu."], "caution": "Some of these results are doubtful; see the notes after them.", "values": {"formation_energy_eV_per_atom": -2.047, "energy_above_hull_meV_per_atom": 4, "band_gap_eV": 0.33, "gap_is_direct": false, "least_direct_gap_eV": 0.84, "density_g_per_cm3": 10.85, "volume_Å3_per_atom": 13.94, "magnetic_order_without_4f_moments": "none", "dimensions_of_bonding": 3, "is_polar": false, "nearest_neighbours_Å": {"Lu–N": 2.39, "Ho–N": 2.42}, "neighbours": {"Ho": "6 N at 2.42 Å, 3 Lu at 3.39 Å and 9 Ho (6 at 3.40 and 3 at 3.43 Å) [HoN₆ octahedron]", "Lu": "6 N at 2.39 Å, 6 Ho at 3.39 Å and 6 Lu at 3.40 Å [LuN₆ octahedron]", "N1": "6 Ho at 2.42 Å", "N2": "3 Lu at 2.39 Å and 3 Ho at 2.42 Å"}, "lowest_mixture_of_other_formulas": [{"formula": "HoN", "space_group": "Fm-3m", "share_of_atoms": 0.667, "formation_energy_eV_per_atom": -2.043, "structure_is_from": "the Materials Project"}, {"formula": "LuN", "space_group": "Fm-3m", "share_of_atoms": 0.333, "formation_energy_eV_per_atom": -2.068, "structure_is_from": "the Materials Project"}], "energy_above_that_mixture_meV_per_atom": 4}, "structure": {"cell": {"a": 3.404, "c": 8.337}, "sites": [["Ho", "2d", "1/3", "2/3", 0.3314], ["Lu", "1a", 0, 0, 0], ["N", "1b", 0, 0, 0.5], ["N", "2d", "1/3", "2/3", 0.8373]], "relaxed_in": "r²SCAN", "before_relaxation": {"source": "a calculated one from the Open Quantum Materials Database", "space_group": "P-3m1", "cell": {"a": 3.406, "c": 8.342}, "sites": [["Ho", "2d", "1/3", "2/3", 0.3311], ["Lu", "1a", 0, 0, 0], ["N", "1b", 0, 0, 0.5], ["N", "2d", "1/3", "2/3", 0.8381]]}}, "notes_on_the_results": {"notes": ["With a gap as narrow as this crystal's, r²SCAN can put the wrong valley lowest, as it does in Ge.", "Through its 6 N, Ho shares edges with 9 Ho and 3 Lu, and corners with 3 Ho (Ho–N–Ho 180°) and 3 Lu. Through its 6 N, Lu shares edges with 6 Ho and 6 Lu, and corners with 6 Ho.", "The formation energy is relative to hcp Ho (taken without spin, though weak 5d moments would lower that metal by about 20 meV per atom in r²SCAN with 4f frozen), hcp Lu (ferromagnetic in r²SCAN, unlike the real metal; the moments lower that metal by about 25 meV per Lu atom) and N₂ molecules.", "The relaxed crystal is itself among the listed phases, one from OQMD.", "No moments survive from a start with parallel spins.", "The band gap is indirect, from Γ to M. The least direct gap lies at M.", "In r²SCAN, a gap as narrow as this crystal's is often half the real one, or less."]}, "run_times": {"relaxation_and_ground_state": ["The learned potential PET-OMat, first guess at the structure, which DFT may not use (6 atoms): 16 s on 4 vCPUs (Intel Xeon).", "Our DFT code, r²SCAN single point, 3 runs (6 atoms): from 13 s (576 k-points) to 14 s (605 k-points) on 4 vCPUs (Intel Xeon), summing to 41 s.", "Our DFT code, r²SCAN relaxation (6 atoms, 243 k-points, 6 steps): 18 s on 4 vCPUs (Intel Xeon).", "Our DFT code, r²SCAN single point with band energies, 2 runs (6 atoms, 243 k-points): 11 s (bands at 22 k-points) and 14 s (bands at 193 k-points) on 4 vCPUs (Intel Xeon).", "Together these used 6.7 vCPU-minutes."]}}